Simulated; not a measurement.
{"formula": "Rb2CoPt2Se4", "space_group": "C2/m", "property": "magnetic ordering temperature, exchange couplings and magnons", "method": {"name": "r²SCAN+rVV10 fit to collinear orders' energies, with a classical Monte Carlo", "program": "The DFT code and UppASD 6.0.2", "known_error": "On insulators in our tests, it came within a quarter of the measured ordering temperature for 8 of 17, and was mostly too high."}, "notes": ["These values belong to the calculated collinear order, which may well not be the real one, and another order would have others.", "The couplings are from the energies of collinear orders, with the relaxed crystal held. 17 runs were made, in cells of up to 36 atoms. The k-meshes have 24 to 48 points.", "The model leaves out anisotropy, which can hold a collinear order against a small gain.", "The Curie–Weiss temperature is much rougher than an ordering temperature, and can have the wrong sign where couplings compete.", "A coupling's neighbours are the number of such pairs that an atom of its first site has, on average.", "With the same couplings, quantum spins S would have mean-field and Curie–Weiss temperatures (S + 1)/S times as large as these classical ones.", "The values leave out spin–orbit coupling.", "The remaining notes are on the crystal's structure and ground state.", "r²SCAN's large moments can open a gap in a chalcogenide or pnictide of Fe, Co or Ni that is really a metal, as FeSe is, though a real gap may also be over twice as wide.", "r²SCAN+rVV10 can choose the wrong magnetic order, or give one to a crystal that really has none."], "caution": "Some of these results are doubtful; see the notes after them.", "structure": {"cell": {"a": 6.663, "b": 13.599, "c": 5.996, "beta": 119.73}, "sites": [["Rb", "4g", 0, 0.3506, 0], ["Co", "2a", 0, 0, 0], ["Pt", "2c", 0, 0, 0.5], ["Pt", "2d", 0, 0.5, 0.5], ["Se", "8j", 0.1752, 0.1173, 0.3318]], "relaxed_in": "r²SCAN+rVV10", "starting_structure": "a calculated one, made by putting other elements into a structure from the Materials Project or the Crystallography Open Database and relaxing it with the learned potential PET-OMat"}, "values": {"neel_temperature_K": null, "mean_field_temperature_K": null, "curie_weiss_temperature_K": -21, "model_keeps_the_order": false, "magnon_bandwidth_meV": null, "mean_spins_with_what_they_induce_μB": {"Co": 1.0}, "chief_couplings": [{"pair": "Co–Co", "distance_Å": 6.0, "neighbours": 2, "spins": "parallel", "J_meV": -1.91}, {"pair": "Co–Co", "distance_Å": 6.38, "neighbours": 2, "spins": "opposed", "J_meV": -0.6}, {"pair": "Co–Co", "distance_Å": 7.57, "neighbours": 2, "spins": "parallel", "J_meV": 0.12}, {"pair": "Co–Co", "distance_Å": 7.57, "neighbours": 2, "spins": "opposed", "J_meV": 0.11}, {"pair": "Co–Co", "distance_Å": 8.57, "neighbours": 2, "spins": "parallel", "J_meV": -0.25}, {"pair": "Co–Co", "distance_Å": 8.57, "neighbours": 2, "spins": "opposed", "J_meV": -0.24}]}, "ground_state": {"method": "r²SCAN+rVV10", "program": "dft", "energy_above_hull_meV_per_atom": 48, "magnetic_order": "antiferromagnetic"}, "notes_on_the_results": {"notes": ["They are fitted to E = −Σ J e·e over pairs of unit vectors, so a positive J favours parallel spins. There are 7 couplings, out to 8.6 Å, which take in those of longer bonds. Of the couplings, 1 is too small to tell from none, and taken as none. The fit misses the energies by 0.02 meV per spin, where those energies span 6.0 meV per spin. One of the orders lies 4.5 meV per spin below the calculated order.", "All of one atom's couplings add up to: Co −2.61 meV. In such a sum each counts as positive where it favours this order. In the model, parallel spins lie 1.5 meV per spin above this order, with the structure held.", "Cooled in UppASD, the model ends in another collinear order, 4.5 meV per spin below this order. In that state the Co–Co pairs at 6.00 Å that are parallel in this order have a mean cosine of −1.00, and the Co–Co pairs at 8.57 Å that are parallel in this order have a mean cosine of −1.00.", "In a classical Monte Carlo (UppASD) the cooled state orders at 17 K, against 25 K in mean field. Since that state isn't the collinear order that was calculated, neither of its temperatures is given as a value.", "The remaining notes are on the crystal's structure and ground state.", "The crystal's relaxation began in space group Fmmm with 9 atoms in the primitive cell, and didn't keep that symmetry."]}, "run_times": {"this_property": ["r²SCAN+rVV10 single point, 17 runs (spin-polarised): from 10 s (18 atoms, 48 k-points) to 2.5 min (36 atoms, 24 k-points) on 16 vCPUs, summing to 14 min.", "UppASD, classical Heisenberg Monte Carlo temperature scan with the model's ground state (2 spins and 12 couplings per cell, supercells of some thousands of spins): 21 s on 16 vCPUs (AMD EPYC).", "Together these used 3.8 vCPU-hours."]}}